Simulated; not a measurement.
{"formula": "RbHSeO4", "space_group": "P1", "property": "band gap", "method": {"name": "HSE06, without phonons or spin–orbit coupling, but for the values that name the coupling", "program": "dft"}, "values": {"band_gap_eV": 5.95, "gap_type": "direct", "valence_top_at": "Γ", "conduction_bottom_at": "Γ", "least_direct_gap_eV": 5.95, "band_gap_with_spin_orbit_eV": 5.95}, "structure": {"cell": {"a": 4.617, "b": 7.559, "c": 10.604, "alpha": 69.17, "beta": 78, "gamma": 89.4}, "sites": [["Rb", "1a", 0, 0, 0], ["Rb", "1a", 0.1477, 0.3322, 0.3402], ["Rb", "1a", 0.5763, 0.761, 0.6707], ["H", "1a", 0.1231, 0.3748, 0.6787], ["H", "1a", 0.4371, 0.3845, 0.9862], ["H", "1a", 0.7098, 0.7003, 0.356], ["Se", "1a", 0.2726, 0.8432, 0.3348], ["Se", "1a", 0.5848, 0.2514, 0.6674], ["Se", "1a", 0.8719, 0.507, 0.0056], ["O", "1a", 0.038, 0.6936, 0.8786], ["O", "1a", 0.0446, 0.7368, 0.2797], ["O", "1a", 0.1022, 0.3446, 0.0611], ["O", "1a", 0.1042, 0.9061, 0.461], ["O", "1a", 0.288, 0.3599, 0.7325], ["O", "1a", 0.4807, 0.0121, 0.2083], ["O", "1a", 0.4957, 0.6669, 0.4095], ["O", "1a", 0.5061, 0.1931, 0.5445], ["O", "1a", 0.6279, 0.069, 0.7991], ["O", "1a", 0.6509, 0.4052, 0.9317], ["O", "1a", 0.6622, 0.5526, 0.1316], ["O", "1a", 0.8641, 0.4133, 0.6079]], "relaxed_in": "r²SCAN", "starting_structure": "a measured one from the Crystallography Open Database"}, "ground_state": {"method": "r²SCAN", "program": "dft", "energy_above_hull_meV_per_atom": 0, "band_gap_eV": 4.66, "magnetic_order": "none"}, "notes_on_the_results": {"notes": ["Spin–orbit coupling doesn't change the gap in r²SCAN on this structure, and so is taken not to change HSE06's."], "on_the_method": {"known_error": "In our tests on crystals other than halides to which it gave 4 to 6 eV, HSE06 missed 14 measured band gaps by 0.4 eV on average, nearly always too narrow, and 28 edges of absorption by as much, either way."}}, "run_times": {"this_property": ["HSE06 single point with band energies (21 atoms, 20 k-points, bands at 7 k-points): 43 s on 16 vCPUs (AMD EPYC).", "r²SCAN+SOC single point with band energies (21 atoms, 30 k-points, with a search for the band edges over many further k-points): 86 s on 16 vCPUs (AMD EPYC).", "Together these used 34 vCPU-minutes.", "Of these, the runs added for a study of the band edges with spin–orbit coupling (methods run: r²SCAN+SOC) used 23 vCPU-minutes.", "A calculation may also rest on runs that weren't added for it."]}}